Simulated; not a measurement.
{"material": "amorphous SiO₂/largely crystalline HfO₂ with an oxide layer of 75% Tc and 25% Te", "family": "dipole layers between amorphous silica and largely crystalline hafnia", "design": {"dopant": "Te", "codopant": "Tc", "share": 75}, "added_cations_1e14_per_cm2": {"Tc": 5.44, "Te": 1.81}, "method": "Learned potentials made this structure. NEP89 quenched the two films, and PET-MAD relaxed them, and then, with every mass set to 25 u, melted the middle of the stack at 5000 K, held it at 3200 K for 4.5 ps, cooled it to 1400 K in 9 ps and then to 100 K, and relaxed it. r²SCAN at 500 eV (PAW, Γ point, dipole correction) then relaxed it for up to 12 steps, towards 0.12 eV/Å. Atoms tagged 0 stayed where the potentials put them, and those tagged 2 moved as one body. The undoped stacks' and crystalline oxides' values were calculated beforehand in the DFT code, with the same PAW files. A threshold shift is the vacuum step of a blank, which is the same stack with a layer of HfO₂, less this stack's. In trials with Tc alone, no chain of bonds joined the silica to the hafnia in 8 of 11 cells. The shift of such a cell is that of two separate faces with the oxide between them, and not of a bonded gate stack.", "check_against_measurements": "This method missed its check: for six elements, differences between mean shifts were 0.32 V off, where 0.25 was allowed and predicting no change gives 0.44. That supports a large change's direction, and not its size. The other quantities are unchecked. No measured shift was compared for Tc. No measured shift was compared for Te.", "limits": "There is no silicon channel, gate metal or fixed charge, and the layer was put at the interface by hand. The potentials have no explicit long-range electrostatics. PET-MAD's energies favour large dipoles more than r²SCAN's do, so it probably exaggerates differences between layers. The slab's free faces can set its gap. The melt's height is fixed by an assumed volume for each oxide, which the added thickness mostly repeats.", "note": "This is one small glass. Its step scatters from glass to glass by 0.6 to 1.2 V, depending on the layer, so only the mean of many is a prediction. A state's shares are as the DFT code divides it among the atoms, and another division would give other shares.", "zero_of_the_shifts": "The blank only adds HfO₂ to HfO₂, which should shift nothing, yet its vacuum step lies 0.26 ± 0.05 V from that of the stack with no layer, for an unknown cause. So the zero of these shifts is unsure by about that much, and those from the blank were mostly more negative than the measured ones.", "left_out_of_the_mean_because": "the gap was under 0.2 eV", "r2SCAN": {"vacuum_step_hafnia_less_silica_eV": -2.907, "slab_gap_eV": 0.008, "highest_filled_state_shares": {"O": 0.87, "Si": 0.02, "Hf": 0.0, "Tc": 0.02, "Te": 0.09}, "lowest_empty_state_shares": {"O": 0.44, "Si": 0.0, "Hf": 0.04, "Tc": 0.52, "Te": 0.0}, "threshold_shift_V": 1.611, "largest_force_left_eV_per_angstrom": 0.751, "dopants": {"Tc": {"effective_coordination_number": 4.07, "oxygen_bond_angstrom": 1.742, "share_of_its_oxygens_on_Si": 0.04, "share_of_its_oxygens_on_Hf": 0.5}, "Te": {"effective_coordination_number": 2.95, "oxygen_bond_angstrom": 1.875, "share_of_its_oxygens_on_Si": 0.83, "share_of_its_oxygens_on_Hf": 0.0}}, "Si_O_Si_bridges": 46, "oxygens_on_one_Si": 6, "O_O_bonds": 0}, "structure_from_the_learned_potentials": {"cell_angstrom": [10.5, 10.5, 32.0], "elements": "O O Si O O O O Si O O O Si O O O Si O Si Si O O O O O O O Si O Si Si O O O Si O O Si O Si O Si O O O O Si O O Si O Si O O O O Si O O Si O O Si Si O O Si Si O Si Si O O O O Hf O O O O O O O O O Hf Hf O Hf Hf O O Hf O Hf O O O Hf O Hf Hf O O O O O O Hf Hf O O O Hf Hf O O Hf O Hf O O Hf O O O Hf O O O O Hf Hf O Hf O O O Hf O O O O Hf Hf Tc O Tc O O O O O O O Te O Tc O O O O O O O Tc O O O O O Te O Tc Tc O O O", "tags": "100010011000011001001011001001101010111110011001111100111000010011110011221211122212221211122112112121212221221112121211222212211112221121112121111111111111111111111111111111111", "positions_angstrom": [[6.512, 9.05, 10.015], [10.329, 9.98, 5.58], [3.38, 1.358, 6.283], [6.757, 5.049, 8.477], [0.813, 9.584, 10.03], [6.169, 8.656, 5.78], [4.841, 9.188, 7.962], [4.318, 7.19, 11.043], [1.042, 4.852, 12.519], [3.032, 5.545, 5.355], [8.821, 7.913, 5.656], [7.364, 7.682, 6.323], [7.902, 3.769, 6.508], [4.786, 6.177, 9.845], [4.052, 8.663, 10.392], [0.332, 0.782, 6.398], [10.494, 8.426, 7.688], [4.146, 2.056, 9.292], [10.331, 9.633, 8.777], [9.469, 2.91, 8.504], [9.336, 4.429, 10.91], [4.723, 3.605, 9.104], [9.63, 6.363, 12.538], [4.496, 1.901, 12.422], [10.488, 4.592, 6.8], [1.016, 7.548, 5.389], [10.182, 3.592, 9.822], [3.54, 8.05, 6.017], [9.413, 3.357, 6.943], [9.347, 7.781, 11.937], [2.473, 10.402, 11.907], [0.295, 0.471, 8.002], [5.652, 9.691, 13.553], [10.304, 8.426, 6.058], [10.086, 1.519, 16.807], [1.853, 0.997, 5.962], [3.029, 1.476, 11.916], [8.795, 7.658, 10.375], [5.283, 3.387, 12.454], [9.885, 3.049, 13.046], [0.354, 2.058, 12.231], [9.912, 2.078, 6.076], [6.963, 6.157, 6.019], [5.982, 4.246, 11.173], [0.839, 4.613, 9.258], [3.625, 4.202, 6.121], [1.872, 6.428, 7.52], [6.904, 2.414, 12.47], [7.864, 8.522, 9.349], [3.782, 4.288, 12.458], [5.637, 4.792, 9.698], [0.313, 2.365, 10.637], [3.558, 1.579, 7.89], [3.666, 2.724, 5.431], [10.45, 0.495, 12.283], [5.074, 9.596, 9.518], [5.763, 3.919, 13.99], [4.324, 0.111, 5.816], [2.386, 6.914, 6.036], [5.187, 4.408, 6.488], [7.48, 7.823, 7.922], [0.94, 9.874, 11.625], [4.714, 9.126, 6.361], [2.556, 3.998, 7.344], [2.696, 5.8, 14.332], [2.575, 5.316, 12.652], [9.767, 4.733, 12.499], [5.061, 0.721, 9.697], [6.7, 4.818, 6.865], [1.29, 4.928, 7.756], [2.961, 6.66, 11.791], [8.765, 9.837, 9.073], [6.371, 5.71, 26.581], [1.121, 8.464, 24.82], [9.669, 8.746, 21.048], [1.113, 5.737, 24.629], [2.969, 3.595, 16.037], [1.357, 8.358, 16.683], [8.004, 2.114, 21.001], [4.625, 8.466, 24.809], [4.624, 0.491, 24.624], [6.372, 0.46, 26.576], [4.817, 4.963, 21.074], [2.869, 5.712, 26.575], [9.874, 9.584, 25.118], [8.119, 1.747, 26.214], [2.909, 8.251, 19.052], [8.12, 6.996, 26.211], [1.087, 0.63, 22.476], [10.103, 7.136, 22.28], [8.278, 5.455, 18.418], [4.621, 1.749, 26.207], [4.62, 3.215, 24.818], [4.58, 0.803, 22.529], [6.259, 4.632, 22.993], [9.871, 8.149, 26.645], [9.564, 0.181, 19.202], [8.068, 0.751, 22.535], [6.369, 8.152, 26.633], [2.973, 8.561, 21.395], [4.621, 7.001, 26.202], [4.639, 8.505, 16.817], [6.369, 2.901, 26.642], [4.626, 7.302, 20.918], [1.117, 3.212, 24.818], [9.868, 5.707, 26.581], [8.127, 8.461, 24.82], [9.794, 3.25, 21.264], [9.866, 4.331, 25.111], [9.868, 2.899, 26.638], [6.348, 9.821, 22.958], [9.855, 4.662, 23.004], [3.539, 6.032, 19.444], [2.868, 4.332, 25.111], [6.26, 7.103, 22.743], [2.874, 8.151, 26.632], [2.684, 3.206, 21.199], [9.874, 0.459, 26.59], [8.238, 6.031, 22.479], [0.957, 4.438, 21.125], [2.868, 2.9, 26.638], [2.874, 9.584, 25.107], [8.126, 0.485, 24.633], [4.622, 5.736, 24.625], [1.167, 9.538, 21.084], [1.119, 1.748, 26.21], [2.875, 0.46, 26.575], [6.349, 3.656, 19.207], [7.993, 9.907, 21.032], [4.585, 2.307, 21.055], [6.376, 3.314, 21.348], [6.371, 4.333, 25.112], [8.117, 3.208, 24.818], [1.118, 6.998, 26.209], [2.795, 1.775, 22.777], [6.336, 1.877, 22.843], [8.118, 5.736, 24.629], [1.206, 5.853, 22.468], [3.199, 7.101, 22.951], [2.847, 9.792, 23.017], [1.116, 0.489, 24.629], [7.626, 1.73, 17.921], [6.378, 9.584, 25.107], [6.329, 8.647, 21.213], [1.43, 8.866, 18.273], [8.149, 8.581, 12.713], [4.706, 6.016, 22.558], [9.786, 3.055, 19.155], [2.902, 6.023, 17.351], [2.943, 4.568, 22.864], [0.665, 4.966, 16.085], [0.011, 8.22, 19.106], [6.935, 9.953, 16.578], [5.56, 7.194, 12.101], [7.548, 3.126, 14.063], [1.555, 0.028, 18.274], [6.241, 8.63, 17.345], [8.017, 7.43, 20.986], [6.311, 8.826, 19.113], [6.56, 4.384, 16.552], [9.856, 1.842, 22.743], [1.103, 1.949, 20.913], [2.072, 6.723, 20.788], [0.285, 8.516, 12.202], [9.266, 1.601, 18.276], [8.117, 4.605, 21.146], [7.108, 7.25, 16.818], [8.36, 4.762, 13.538], [5.421, 6.122, 18.567], [1.871, 2.213, 12.786], [6.461, 8.1, 13.559], [3.037, 4.19, 19.47], [6.707, 4.966, 18.123], [2.32, 5.123, 15.954], [4.548, 9.867, 21.069], [9.806, 9.814, 22.881], [2.976, 2.055, 10.388]]}, "structure_after_r2SCAN": {"cell_angstrom": [10.5, 10.5, 32.0], "elements": "O O Si O O O O Si O O O Si O O O Si O Si Si O O O O O O O Si O Si Si O O O Si O O Si O Si O Si O O O O Si O O Si O Si O O O O Si O O Si O O Si Si O O Si Si O Si Si O O O O Hf O O O O O O O O O Hf Hf O Hf Hf O O Hf O Hf O O O Hf O Hf Hf O O O O O O Hf Hf O O O Hf Hf O O Hf O Hf O O Hf O O O Hf O O O O Hf Hf O Hf O O O Hf O O O O Hf Hf Tc O Tc O O O O O O O Te O Tc O O O O O O O Tc O O O O O Te O Tc Tc O O O", "tags": "100010011000011001001011001001101010111110011001111100111000010011110011221211122212221211122112112121212221221112121211222212211112221121112121111111111111111111111111111111111", "positions_angstrom": [[6.501, 9.051, 10.018], [10.329, 9.98, 5.58], [3.38, 1.358, 6.283], [6.757, 5.049, 8.477], [0.784, 9.571, 10.058], [6.169, 8.656, 5.78], [4.841, 9.188, 7.962], [4.283, 7.216, 10.973], [1.002, 4.829, 12.404], [3.032, 5.545, 5.355], [8.821, 7.913, 5.656], [7.364, 7.682, 6.323], [7.902, 3.769, 6.508], [4.789, 6.201, 9.796], [4.03, 8.704, 10.373], [0.332, 0.782, 6.398], [10.494, 8.426, 7.688], [4.145, 2.056, 9.284], [10.331, 9.633, 8.777], [9.469, 2.91, 8.504], [9.29, 4.451, 10.848], [4.723, 3.605, 9.104], [9.659, 6.376, 12.563], [4.447, 1.922, 12.484], [10.488, 4.592, 6.8], [1.016, 7.548, 5.389], [10.182, 3.604, 9.795], [3.54, 8.05, 6.017], [9.413, 3.357, 6.943], [9.303, 7.784, 11.948], [2.421, 10.418, 11.938], [0.295, 0.471, 8.002], [5.7, 9.266, 14.02], [10.304, 8.426, 6.058], [10.512, 2.539, 16.188], [1.853, 0.997, 5.962], [2.986, 1.487, 11.931], [8.744, 7.649, 10.408], [5.185, 3.43, 12.445], [9.832, 3.09, 13.022], [0.316, 2.089, 12.227], [9.912, 2.078, 6.076], [6.963, 6.157, 6.019], [5.924, 4.295, 11.194], [0.852, 4.617, 9.265], [3.625, 4.202, 6.121], [1.872, 6.428, 7.52], [6.859, 2.464, 12.407], [7.849, 8.524, 9.342], [3.716, 4.318, 12.44], [5.627, 4.807, 9.668], [0.308, 2.398, 10.643], [3.558, 1.579, 7.89], [3.666, 2.724, 5.431], [10.394, 0.531, 12.28], [5.076, 9.615, 9.501], [5.729, 3.966, 13.956], [4.324, 0.111, 5.816], [2.386, 6.914, 6.036], [5.187, 4.408, 6.488], [7.48, 7.823, 7.922], [0.885, 9.898, 11.641], [4.714, 9.126, 6.361], [2.556, 3.998, 7.344], [2.584, 5.95, 14.166], [2.506, 5.354, 12.529], [9.745, 4.741, 12.415], [5.072, 0.737, 9.704], [6.7, 4.818, 6.865], [1.29, 4.928, 7.756], [2.9, 6.664, 11.65], [8.768, 9.828, 9.099], [6.717, 6.399, 26.142], [1.467, 9.153, 24.381], [10.019, 9.371, 20.675], [1.459, 6.426, 24.19], [2.659, 3.991, 16.137], [1.559, 9.071, 16.253], [8.333, 2.792, 20.535], [4.971, 9.155, 24.369], [4.97, 1.18, 24.184], [6.717, 1.149, 26.137], [5.16, 5.707, 20.665], [3.215, 6.401, 26.135], [10.22, 10.273, 24.678], [8.465, 2.436, 25.774], [3.115, 8.978, 18.658], [8.466, 7.685, 25.771], [1.426, 1.315, 22.04], [10.44, 7.788, 21.886], [8.381, 6.614, 18.155], [4.967, 2.438, 25.768], [4.966, 3.904, 24.379], [4.938, 1.505, 22.088], [6.621, 5.349, 22.549], [10.217, 8.838, 26.206], [9.693, 1.013, 18.363], [8.414, 1.43, 22.079], [6.715, 8.84, 26.193], [3.308, 9.28, 20.923], [4.967, 7.69, 25.763], [4.719, 9.564, 16.664], [6.715, 3.59, 26.202], [4.959, 8.02, 20.433], [1.463, 3.901, 24.378], [10.214, 6.396, 26.142], [8.473, 9.15, 24.381], [10.138, 3.906, 20.775], [10.212, 5.02, 24.671], [10.214, 3.588, 26.199], [6.708, 10.511, 22.483], [10.198, 5.329, 22.566], [3.725, 6.731, 18.961], [3.213, 5.021, 24.671], [6.53, 7.812, 22.303], [3.22, 8.84, 26.192], [3.019, 3.866, 20.761], [10.22, 1.148, 26.15], [8.592, 6.675, 22.06], [1.302, 5.093, 20.696], [3.214, 3.589, 26.198], [3.22, 10.273, 24.667], [8.472, 1.174, 24.193], [4.968, 6.425, 24.186], [1.49, 10.233, 20.663], [1.465, 2.437, 25.77], [3.221, 1.149, 26.135], [6.7, 4.504, 18.768], [8.405, 10.598, 20.549], [4.944, 3.014, 20.627], [6.737, 4.005, 20.893], [6.717, 5.022, 24.673], [8.463, 3.897, 24.378], [1.464, 7.687, 25.77], [3.141, 2.46, 22.34], [6.694, 2.579, 22.404], [8.464, 6.424, 24.189], [1.526, 6.494, 22.046], [3.588, 7.799, 22.534], [3.196, 10.469, 22.566], [1.462, 1.178, 24.189], [7.978, 2.808, 17.153], [6.723, 10.273, 24.668], [6.688, 9.39, 20.678], [1.666, 9.618, 17.823], [8.068, 8.464, 12.784], [5.059, 6.763, 22.119], [10.137, 3.838, 18.689], [2.788, 6.628, 17.035], [3.28, 5.263, 22.435], [0.45, 5.518, 15.947], [0.246, 9.005, 18.704], [7.06, 10.938, 16.186], [5.484, 7.211, 12.078], [7.499, 3.202, 13.987], [1.821, 0.777, 17.808], [6.401, 9.55, 16.859], [8.324, 8.112, 20.636], [6.691, 9.526, 18.632], [7.128, 5.269, 16.123], [10.195, 2.517, 22.276], [1.451, 2.605, 20.458], [2.385, 7.409, 20.406], [0.197, 8.566, 12.256], [9.585, 2.528, 17.598], [8.475, 5.284, 20.71], [7.147, 8.145, 16.204], [8.282, 4.81, 13.389], [5.497, 6.825, 17.906], [1.826, 2.228, 12.795], [6.495, 7.719, 13.605], [3.393, 4.869, 19.058], [6.979, 5.845, 17.684], [2.11, 5.524, 15.832], [4.879, 10.586, 20.612], [10.151, 10.491, 22.467], [2.987, 2.057, 10.404]]}, "run_times": ["melt and quench of 2 cells with the learned potential PET-MAD, 64 runs (177 atoms): 2,347 to 5,969 s each on 4 vCPUs (AMD EPYC, Intel Xeon).", "r²SCAN relaxation, 125 runs (177 atoms): 145 to 1,381 s each on 16 vCPUs (AMD EPYC, Intel Xeon).", "HSE06 single point, 3 runs (177 atoms): 746 to 1,164 s each on 16 vCPUs (AMD EPYC)."]}